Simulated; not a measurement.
{"fragment": "Ru(cyclo[C(CH(CH2)(CH3))CHCHC(CH3)CHCH])(chd)", "formula": "RuC16H21", "abbreviations": {"chd": "1,3-cyclohexadiene, C6H8"}, "face": "Ru(10-15)", "about": "Part of a network of reactions for the thermal atomic layer deposition of Ru on itself. The slab was cut from the crystal at rev-vdW-DF2's lattice (a = 2.711, c = 4.276 Å), and is 7.2 Å thick, with its lowest 50% of atoms held. It has narrow (0001) terraces, between steps of both close-packed sorts. In rev-vdW-DF2's tests of this slab with Cl, CO and an adatom, a finer k-mesh than the energies' moved an energy of adsorption by up to 0.01 eV (0.6%), a wider cell (where the site was the same) by 0.01 eV (0.6%), and more held layers by 0.13 eV (7.0%), where the percentages are of those energies' mean size.", "method": "Plane-wave PAW DFT. rev-vdW-DF2 made the structures and vibrations, from starts that learned potentials proposed, and r²SCAN+rVV10, optB88-vdW and RPBE are single points on those structures. optB88-vdW is close kin to rev-vdW-DF2, so their agreement shows little, and RPBE has no dispersion, so it binds large fragments too weakly. A star marks what is adsorbed. Each fragment is alone in its cell on a clean face, where a film that grows is crowded and rough. Energies are electronic, with no zero-point energy unless they say so. The slab is Ru100, with its lowest 50 atoms held, in a cell of 1.69 nm² by 25 Å, with a dipole correction. Its k-mesh is 2×2 shifted for structures and 2×2 shifted for energies, which are extrapolated from a Gaussian smearing of 0.2 eV. Each energy had a search for lower electronic states. rev-vdW-DF2's also tested for a magnet, and the other methods have spin only where it found one. Free molecules and solids were relaxed in rev-vdW-DF2 too, in cells and meshes of their own, and each method has one cutoff for them and the slab. Atoms count as bonded within 1.22 times the sum of their covalent radii plus 0.1 Å, and hollows of different stacking aren't told apart. Wavenumbers are with the slab held still, so by the reduced mass the stretch of a bond to one of its atoms is too low, by up to about half where that atom is much the lighter.", "search": "The learned potential PET-MAD relaxed 112 starts, which were made by docking it at random sites. It then tried 96 changes to the lowest. Another learned potential relaxed 144 more starts. DFT relaxed 4 of the proposed structures.", "known_errors": ["Against 9 binding energies of H, O and small molecules on Ru, Rh and Ir, derived from measurements, the mean absolute error was 0.33 eV (29% of the mean size) in rev-vdW-DF2, 0.49 (43%) in r²SCAN+rVV10, 0.33 (29%) in optB88-vdW and 0.29 (25%) in RPBE. In rev-vdW-DF2, all of them were too strong. RPBE's error is mostly that of NH₃ and two alkanes, which it binds too weakly or not at all. In rev-vdW-DF2, 7 differences between them of over 0.2 eV (0.61 on average) were 25% off, and 100% had the right sign. So rev-vdW-DF2 missed our pass mark (0.2 eV and 25%, with differences under 50% off and 85% right in sign). Trends between faces are barely tested. No measured case had a halogen, a precursor or a large ligand, or was on Mo or a compound.", "In all 26 whole reactions that were checked against tabulated enthalpies (of metal halides, carbonyls and RuO₄), all four methods put the way from the gaseous precursor to the film too far uphill, by a mean 1.6 to 1.9 eV a molecule (47% to 57% of the mean size). Their spread doesn't show this error, and how it's shared among the steps is unknown.", "A random 75 early fragments were searched again, about three times as hard and from another seed. In rev-vdW-DF2 that found a state over 0.1 eV lower (3% of a mean formation energy) in 6 of them, by at most 0.8 eV. The larger ones among them had had about 50 to 65 starts on PET-MAD, where later ones have 112."], "first_starts_that_became_something_else_on_PET-MAD": {"Ru(cyclo[C(CH(CH2)(CH3))CCHC(CH3)CHCH])(chd)* + H*": 5, "Ru([CH3][C]1[CH][CH][C]2([CH][CH]1)[CH2][CH]2[CH3])(chd)*": 3, "RuH(cyclo[C(CH(CH2)(CH3))CHCHC(CH3)CHCH])(cyclo[CCHCH2CH2CHCH])*": 3, "Ru([CH3][CH]1[CH2][C]2([CH3])[CH][CH][C]1[CH][CH]2)(chd)*": 3, "others": 14}, "formation_energy_eV": {"reaction": "Ru(solid) + 16 CH4(g) → Ru(cyclo[C(CH(CH2)(CH3))CHCHC(CH3)CHCH])(chd)* + 21.5 H2(g)", "rev-vdW-DF2": 10.93, "r²SCAN+rVV10": 12.21, "optB88-vdW": 11.09, "RPBE": 17.1, "range": "6.17 eV, 48% of their mean size (1.28 eV without RPBE)", "signs": "agree"}, "in_rev-vdW-DF2": {"bonded": "Ru to 5 Ru; C to 1 Ru (×9); H to 1 Ru; C to 3 Ru", "bonds_to_the_slab_Å": {"Ru1–Ru(s)": [2.42, 2.51, 2.69, 2.74, 2.75], "C2–Ru(s)": [2.26], "H3–Ru(s)": [1.91], "C11–Ru(s)": [2.14], "C12–Ru(s)": [2.52], "C14–Ru(s)": [2.16], "C16–Ru(s)": [2.39], "C21–Ru(s)": [2.22], "C23–Ru(s)": [2.38], "C25–Ru(s)": [2.31], "C27–Ru(s)": [2.41, 2.45, 2.48], "C29–Ru(s)": [2.13]}, "own_bonds_Å": {"Ru1–C2": 2.2, "C2–H3": 1.17, "C2–C5": 1.53, "C5–C7": 1.54, "C5–C11": 1.52, "C11–C12": 1.45, "C12–C14": 1.44, "C14–C16": 1.42, "C16–C17": 1.5, "C16–C21": 1.46, "C11–C23": 1.43, "C21–C23": 1.46, "C25–C27": 1.45, "C27–H28": 1.14, "C27–C29": 1.46, "C29–C31": 1.51, "C31–C34": 1.53, "Ru1–C37": 2.16, "C25–C37": 1.48, "C34–C37": 1.53}, "bader_charge_e": -0.83, "bader_charges_e": {"Ru1": 0.28, "C2": -0.26, "C5": 0.09, "C7": 0.02, "C11": -0.1, "C12": -0.11, "C14": -0.12, "C16": -0.07, "C17": 0.01, "C21": -0.12, "C23": -0.11, "C25": -0.12, "C27": -0.19, "C29": -0.14, "C31": 0.05, "C34": 0.01, "C37": -0.14}, "work_function_eV": {"clean": 4.87, "with_it": 3.92}, "d_band_centre_of_the_bonded_atoms_when_clean_eV": -1.44, "largest_move_of_a_slab_atom_Å": 0.13, "wavenumbers_cm-1": "43 74 81 89 99 121 145 153 162 173 181 206 214 229 245 250 255 268 273 288 307 338 347 354 392 404 448 496 506 519 524 549 557 573 638 667 681 727 747 752 762 766 799 818 850 854 858 877 882 909 929 930 953 954 979 993 1013 1018 1022 1053 1057 1066 1094 1099 1122 1132 1159 1161 1170 1224 1227 1248 1260 1267 1272 1296 1304 1305 1327 1329 1343 1351 1354 1377 1390 1394 1399 1409 1420 1425 1439 1442 1451 2270 2492 2727 2866 2869 2879 2915 2933 2941 2943 2946 2961 2980 2982 2996 3000 3007 3017 3028 3052 3077", "poses_and_their_eV_above_it_on_the_structures_mesh": [["Ru to 5 Ru; C to 1 Ru (×9); H to 1 Ru; C to 3 Ru", 0.0], ["Ru to 5 Ru; C to 1 Ru (×6); H to 1 Ru; C to 2 Ru", 0.26], ["Ru to 5 Ru; C to 1 Ru (×9); H to 1 Ru (×2)", 0.32], ["Ru to 5 Ru; C to 1 Ru (×7)", 0.37]], "structure_Å": "Ru1 0.00 0.00 0.62; C2 1.11 1.29 2.01; H3 1.87 2.13 1.70; H4 0.40 1.86 2.63; C5 1.93 0.32 2.86; H6 1.23 -0.46 3.23; C7 2.57 0.99 4.08; H8 1.79 1.42 4.73; H9 3.24 1.80 3.78; H10 3.15 0.27 4.68; C11 2.97 -0.44 2.03; C12 2.92 -1.88 1.97; H13 1.97 -2.36 2.24; C14 4.11 -2.67 2.06; H15 4.09 -3.65 2.53; C16 5.36 -2.06 1.73; C17 6.64 -2.72 2.17; H18 6.94 -2.29 3.15; H19 6.52 -3.81 2.30; H20 7.48 -2.55 1.48; C21 5.40 -0.64 1.38; H22 6.36 -0.13 1.53; C23 4.21 0.16 1.60; H24 4.35 1.24 1.73; C25 -2.60 0.96 1.57; H26 -2.44 2.04 1.66; C27 -3.98 0.51 1.60; H28 -4.73 1.35 1.78; C29 -4.32 -0.81 2.12; H30 -5.36 -0.88 2.47; C31 -3.33 -1.46 3.05; H32 -3.57 -2.53 3.19; H33 -3.42 -0.99 4.05; C34 -1.88 -1.32 2.57; H35 -1.17 -1.66 3.34; H36 -1.75 -2.02 1.71; C37 -1.53 0.11 2.14; H38 -1.05 0.65 2.97; Ru(s) -0.59 0.92 -1.54; Ru(s) 0.71 -1.55 -1.46; Ru(s) -1.92 -1.43 -0.73; Ru(s) 1.38 1.96 -0.14; Ru(s) 2.62 -0.45 -0.08; Ru(s) 4.03 -2.87 -0.09; Ru(s) 5.24 -0.63 -0.84; Ru(s) -3.13 0.97 -0.68; Ru(s) -5.70 1.23 0.01; Ru(s) -4.45 -1.27 0.04"}, "notes_on_the_results": {"doubts": ["It has a ring that lies on the slab, and holds its Ru by only one carbon, so it's well on the way to splitting."]}, "run_times": ["a search for a fragment's poses with the learned potential PET-MAD (138 atoms): 3,263 s on 16 vCPUs (Intel Xeon).", "relaxations with a learned potential, and not DFT (138 atoms): 45 s on one shared H100.", "rev-vdW-DF2 relaxation of a slab, 5 runs (100 to 138 atoms): 60 to 1,706 s each on 16 vCPUs (AMD EPYC, Intel Xeon).", "rev-vdW-DF2 single point on a slab, with a search for lower electronic states, 3 runs (100 to 138 atoms): 44 to 735 s each on 16 vCPUs (AMD EPYC).", "r²SCAN+rVV10 single point on a slab, with a search for lower electronic states, 2 runs (100 to 138 atoms): 226 to 468 s each on 16 vCPUs (AMD EPYC, Intel Xeon).", "optB88-vdW single point on a slab, with a search for lower electronic states, 2 runs (100 to 138 atoms): 54 to 138 s each on 16 vCPUs (AMD EPYC, Intel Xeon).", "RPBE single point on a slab, with a search for lower electronic states, 2 runs (100 to 138 atoms): 59 to 86 s each on 16 vCPUs (Intel Xeon).", "rev-vdW-DF2 force constants of an adsorbate by finite differences in the DFT code, 7 runs (138 atoms): 1,330 to 2,663 s each on 16 vCPUs (AMD EPYC, Intel Xeon)."]}